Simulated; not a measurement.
{"formula": "Y3Ag2Zn4", "space_group": "C2/m", "property": "electric field gradients and quadrupole couplings", "method": {"name": "r²SCAN", "program": "dft", "known_error": "In our tests on 74 crystals, 83 quadrupole couplings of various elements lay typically 10% from the measured ones, and within 25% four times in five, though small ones can be far off."}, "notes": ["The gradients are for atoms at rest. Vzz is the tensor's principal value of largest size. A coupling is the size of eQVzz/h, for the isotope's tabulated quadrupole moment Q (Stone, IAEA, INDC(NDS)-0833, 2021). A site's number counts its element's sites in the structure's order."], "caution": "Some of these results are doubtful; see the notes after them.", "structure": {"cell": {"a": 10.579, "b": 4.494, "c": 8.561, "beta": 113.65}, "sites": [["Y", "2a", 0, 0, 0], ["Y", "4i", 0.3294, 0, 0.3351], ["Ag", "4i", 0.3929, 0, 0.727], ["Zn", "4i", 0.0448, 0, 0.3848], ["Zn", "4i", 0.2727, 0, 0.9459]], "relaxed_in": "r²SCAN", "starting_structure": "a calculated one from the Alexandria database"}, "values": {"sites": {"Y1": {"Vzz_1e21_V_per_m2": -2.78, "asymmetry": 0.27}, "Y2": {"Vzz_1e21_V_per_m2": -3.35, "asymmetry": 0.23}, "Ag": {"Vzz_1e21_V_per_m2": 14.3, "asymmetry": 0.05}, "Zn1": {"Vzz_1e21_V_per_m2": 8.03, "asymmetry": 0.16, "Vzz_axis": "at 87° to its shortest bond (to Zn)", "isotope": "67Zn", "quadrupole_coupling_size_MHz": 23.7, "highest_NQR_line_MHz": 7.07}, "Zn2": {"Vzz_1e21_V_per_m2": 8.16, "asymmetry": 0.06, "Vzz_axis": "at 88° to its shortest bond (to Zn)", "isotope": "67Zn", "quadrupole_coupling_size_MHz": 24.1, "highest_NQR_line_MHz": 7.21}}}, "ground_state": {"method": "r²SCAN", "program": "dft", "energy_above_hull_meV_per_atom": 33, "magnetic_order": "none"}, "notes_on_the_results": {"notes": ["At Y1, Y2 and Ag, a coarser mesh of k-points may change the gradient by up to a quarter, or by 0.04 × 10²¹ V/m² where it is small."]}, "run_times": {"this_property": ["r²SCAN single point with electric field gradients, 2 runs (9 atoms): 23 s (1,080 k-points) and 41 s (2,268 k-points) on 16 vCPUs (AMD EPYC)."]}}